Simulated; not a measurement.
{"material": "amorphous Ge₃₇Se₅₅Te₈", "family": "infrared chalcogenide glasses", "design": {"base": "Se", "second": "Ge", "second_percent": 37, "third": "Te", "third_percent": 8, "fourth": null, "fourth_percent": 0}, "nominal_atomic_percent": {"Ge": 37.0, "Se": 55.0, "Te": 8.0}, "method": "One cell of this glass, which learned potentials quenched from the melt and DFT then relaxed. One cell's values scatter about the glass's. The melts were cooled under a load, which was chosen to bring six trial glasses near their measured densities. So fast a quench leaves more disorder than a real glass has, and the composition may really crystallise or unmix. VASP then calculated the cells in r²SCAN+rVV10 at one k-point, without spin. A cell counts as relaxed if no force is over 0.15 eV/Å. A learned potential proposes how the ions follow a strain or a field, and directions in which it slides are pinned. That can leave one cell's modulus a fifth too high. The moduli are Voigt's averages, an upper bound. Neighbours are counted within 0.4 Å of the sum of their covalent radii but not across four-membered rings, and their means are over the atoms. The mean bond length averages each kind of bond's median. The formation energy is from the elements' crystals and molecules, whose runs had their own cutoff and k-meshes, with no correction. The electrons' responses are plain r²SCAN's. The spectrum is of independent electrons on a finer mesh, with the empty bands raised by HSE06's shift. Tauc's line is fitted where α is 100,000 to 400,000 per cm. The index is at 1550 nm, from that spectrum alone. The index leaves out the defects' absorption, below the Tauc gap or under 0.25 eV in r²SCAN. A nearly gapless cell's index can be a fifth from the others'.", "check_against_measurements": {"summary": "Against measurements on chalcogenide films and glasses, this method's mean error, and its root-mean-square error in a change, were: density 3% low and 4% (32 cases, and 1 with no value); Young's modulus 14% low and 20% (32 cases); index 7% high and 11% (18 cases); dielectric constant κ 4% high and 24% (8 cases, and 2 with no value); Tauc gap 22% low and 29% (27 cases). Over amorphous materials of all sorts, they were 1% high and 2% for 50 bond lengths, and 1% high and 13% for 53 coordination numbers. Between like materials the Tauc gap did no better than predicting no change. There were too few cases to judge dielectric constant κ. No formation energy or thermal conductivity was compared.", "properties": {"density": {"bar": "met", "least_change_taken_as_resolved": "10%"}, "Young's modulus": {"bar": "missed, with an error in a change of 20%, against a bar of 13% and 44% for predicting no change", "least_change_taken_as_resolved": "22%"}, "refractive index": {"bar": "missed, with an error in a change of 11%, against a bar of 3.5% and 22% for predicting no change", "least_change_taken_as_resolved": "13%"}, "mean bond length": {"bar": "missed, with an error in a change of 2.7% among films, against a bar of 2% and 22% for predicting no change", "least_change_taken_as_resolved": "4%"}, "mean coordination number": {"bar": "missed, with an error in a change of 13% (15% among films), against a bar of 10% and 69% for predicting no change", "least_change_taken_as_resolved": "17%"}}, "failed": {"Tauc gap, between like materials": "an error in a change of 29%, against a bar of 9% and 24% for predicting no change"}}, "atoms_in_the_cell": {"Ge": 37, "Se": 55, "Te": 8}, "density_g_per_cm3": 4.504, "youngs_modulus_gpa": 18.248, "mean_coordination": 2.72, "mean_bond_length_angstrom": 2.425, "formation_energy_ev_per_atom": -0.153, "bulk_modulus_gpa": 14.969, "shear_modulus_gpa": 7.036, "failures": [], "structure_from_the_learned_potential": {"cubic_cell_side_angstrom": 14.301, "positions_angstrom": {"Ge": [[4.724, 5.906, 4.089], [2.769, 10.923, 12.788], [7.863, 6.961, 5.205], [0.503, 1.414, 14.147], [0.435, 7.392, 13.848], [1.562, 9.556, 5.897], [2.306, 3.428, 5.505], [7.691, 12.273, 5.199], [9.141, 11.962, 11.967], [7.671, 5.406, 12.148], [4.136, 0.188, 0.127], [2.32, 10.549, 9.25], [1.797, 0.762, 4.212], [14.207, 3.954, 9.408], [5.512, 14.301, 3.511], [10.166, 4.556, 3.734], [11.152, 6.113, 6.949], [5.661, 13.235, 11.927], [8.992, 11.549, 8.367], [13.495, 4.166, 0.422], [6.79, 13.911, 6.777], [6.151, 4.905, 10.188], [4.732, 12.431, 9.679], [12.09, 13.61, 13.118], [12.728, 1.949, 5.154], [11.461, 10.319, 0.178], [3.013, 8.619, 2.59], [10.261, 2.705, 12.918], [3.944, 7.94, 11.486], [5.498, 6.918, 0.503], [2.628, 3.237, 11.168], [9.596, 4.096, 9.548], [11.662, 12.723, 6.133], [3.251, 5.304, 8.517], [0.254, 6.95, 6.742], [11.539, 7.217, 1.268], [9.955, 9.459, 5.373]], "Se": [[13.106, 12.007, 0.273], [14.049, 8.391, 4.895], [0.47, 4.56, 6.685], [4.5, 1.041, 12.248], [6.595, 12.177, 3.117], [12.789, 7.223, 8.317], [2.446, 12.614, 10.467], [2.362, 7.818, 7.357], [4.972, 9.863, 12.279], [12.158, 0.486, 7.064], [4.581, 10.306, 8.544], [12.03, 4.402, 12.866], [9.665, 6.018, 10.957], [8.644, 8.374, 3.554], [3.391, 13.341, 3.915], [4.568, 3.252, 9.528], [4.742, 14.085, 7.956], [1.883, 14.041, 0.802], [11.311, 12.466, 11.189], [11.58, 9.357, 2.349], [2.531, 6.425, 3.379], [5.137, 7.033, 9.523], [1.869, 1.347, 6.515], [5.506, 1.437, 1.621], [13.777, 0.64, 12.144], [9.927, 5.476, 1.502], [4.509, 4.212, 5.788], [4.967, 12.269, 14.1], [6.544, 1.357, 5.181], [0.882, 11.23, 7.447], [10.179, 2.054, 10.621], [13.476, 11.94, 4.745], [9.95, 12.525, 4.416], [11.056, 3.888, 7.688], [2.041, 2.921, 3.219], [8.21, 10.464, 10.345], [9.187, 10.979, 14.149], [5.999, 5.225, 2.135], [3.246, 10.18, 4.394], [13.732, 6.216, 1.717], [5.212, 8.926, 1.726], [11.834, 6.013, 4.684], [8.666, 13.92, 8.246], [7.742, 10.322, 6.621], [7.39, 7.406, 13.397], [3.72, 6.305, 13.253], [7.547, 4.246, 8.389], [8.106, 4.646, 4.922], [13.12, 2.074, 1.462], [9.212, 7.503, 7.214], [1.257, 1.95, 9.622], [1.721, 8.893, 10.987], [1.644, 5.478, 10.467], [5.611, 7.541, 5.613], [7.869, 13.968, 12.072]], "Te": [[1.616, 3.745, 13.896], [10.277, 0.585, 0.123], [12.051, 8.135, 13.081], [7.851, 3.353, 13.678], [13.673, 14.175, 3.484], [1.206, 9.549, 0.971], [11.478, 10.939, 7.996], [10.348, 2.002, 3.807]]}}, "structure_relaxed_by_dft": {"cubic_cell_side_angstrom": 14.371, "positions_angstrom": {"Ge": [[4.806, 5.989, 4.101], [2.216, 10.959, 12.533], [7.912, 6.844, 5.252], [0.494, 1.607, 14.348], [0.339, 7.472, 13.996], [1.62, 9.559, 5.833], [2.354, 3.48, 5.554], [7.876, 12.383, 5.207], [9.228, 12.101, 11.927], [7.73, 5.62, 12.223], [4.175, 0.152, 0.156], [2.207, 10.807, 9.152], [1.971, 0.691, 4.358], [14.236, 3.864, 9.475], [5.605, 0.014, 3.517], [10.206, 4.333, 3.918], [11.231, 6.09, 6.99], [5.631, 13.227, 12.043], [9.155, 11.588, 8.321], [13.342, 4.283, 0.529], [6.981, 14.002, 6.814], [6.179, 5.147, 10.329], [4.75, 12.494, 9.791], [12.113, 13.794, 13.259], [12.883, 1.81, 5.335], [11.596, 10.343, 0.03], [3.054, 8.633, 2.479], [10.241, 2.793, 12.957], [3.362, 7.679, 11.697], [5.712, 6.852, 0.573], [2.571, 3.369, 11.418], [9.631, 4.14, 9.666], [11.881, 12.618, 6.143], [3.258, 5.336, 8.701], [0.284, 6.922, 6.709], [11.057, 7.067, 0.657], [10.103, 9.282, 5.353]], "Se": [[13.018, 12.22, 0.415], [14.156, 8.376, 4.866], [0.416, 4.534, 6.607], [4.493, 1.002, 12.337], [6.773, 12.303, 3.134], [12.912, 7.184, 8.317], [2.44, 12.904, 10.322], [2.363, 7.829, 7.348], [4.375, 9.774, 12.371], [12.605, 0.203, 7.17], [4.548, 10.406, 8.681], [11.984, 4.471, 12.949], [9.768, 6.092, 11.02], [8.806, 8.168, 3.569], [3.535, 13.328, 3.934], [4.599, 3.417, 9.854], [5.006, 14.177, 8.082], [1.905, 14.302, 0.929], [11.398, 12.742, 11.222], [11.402, 9.234, 2.068], [2.641, 6.415, 3.231], [4.99, 7.061, 9.568], [2.054, 1.387, 6.633], [5.603, 1.425, 1.617], [13.82, 0.793, 12.35], [10.005, 4.88, 1.689], [4.505, 4.379, 5.888], [4.879, 12.27, 14.147], [6.518, 1.385, 5.251], [1.056, 11.451, 7.15], [10.31, 2.094, 10.674], [13.505, 11.903, 4.483], [10.131, 12.598, 4.448], [11.068, 3.899, 7.799], [2.171, 2.807, 3.286], [8.287, 10.597, 10.299], [9.307, 10.994, 14.016], [6.279, 5.295, 2.347], [3.353, 10.1, 4.357], [13.342, 6.415, 1.606], [5.253, 8.929, 1.643], [11.848, 5.935, 4.732], [8.935, 13.977, 8.189], [7.889, 10.394, 6.565], [7.639, 7.52, 13.653], [4.242, 5.926, 13.393], [7.547, 4.225, 8.59], [8.161, 4.519, 5.178], [13.189, 2.174, 1.64], [9.281, 7.516, 7.239], [1.399, 2.007, 9.749], [0.944, 9.589, 10.69], [1.43, 5.502, 10.559], [5.701, 7.636, 5.608], [7.839, 14.03, 12.081]], "Te": [[1.433, 4.021, 14.083], [10.26, 0.73, 0.125], [12.651, 8.692, 12.683], [7.752, 3.367, 13.458], [13.903, 14.238, 3.547], [1.133, 9.63, 1.056], [11.623, 10.866, 8.059], [10.409, 1.782, 4.312]]}}, "run_times": ["melt and quench on a learned NEP in LAMMPS, and an anneal on PET-MAD-S 1.6, 6 runs (100 atoms): 825 to 1,157 s each on 4 vCPUs (AMD EPYC, Intel Xeon).", "r²SCAN+rVV10 relaxation in VASP, 6 runs (100 atoms): 399 to 3,222 s each on 16 vCPUs (AMD EPYC, Intel Xeon).", "r²SCAN response to a field in VASP, 4 runs (100 atoms): 1,112 to 3,318 s each on 16 vCPUs (AMD EPYC, Intel Xeon).", "r²SCAN+rVV10 force constants in VASP, 4 runs (100 atoms): 467 to 576 s each on 16 vCPUs (AMD EPYC, Intel Xeon).", "r²SCAN+rVV10 elastic constants in VASP, 6 runs (100 atoms): 548 to 1,417 s each on 16 vCPUs (AMD EPYC, Intel Xeon).", "HSE06 levels in VASP, 4 runs (100 atoms): 163 to 288 s each on 16 vCPUs (AMD EPYC).", "r²SCAN optical spectrum in VASP, 4 runs (100 atoms): 487 to 555 s each on 16 vCPUs (AMD EPYC, Intel Xeon)."]}